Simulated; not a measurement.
{"formula": "Zn2NiO4", "space_group": "Imma", "property": "surface energy and work function", "of": {"face": "(0 1 1)", "terminations": ["2 O (out of 3 O), with Zn at 0.64 Å beneath it as cut", "O (out of 3 O), with O at 0.22 Å, Zn2Ni at 1.20 Å, O at 2.19 Å, 3 O at 2.43 Å and Zn at 3.09 Å beneath it as cut"]}, "method": {"name": "r²SCAN on a slab", "program": "dft", "known_error": "In our r²SCAN tests on four faces of Fe and Ni, work functions were 0.25 to 1.0 eV too low, and Fe's mean surface energy matched measurement; other magnets' are untested."}, "notes": ["The slab was started in the crystal's magnetic order, and no other was tried at the face.", "The surface stress is rough: in our test on one face of a metal, it went from 0.8 to 1.9 N/m with the mesh and the thickness.", "The cut shares one plane's atoms unevenly between the two sides, and a face that ends in a whole plane can have very different values.", "The cut breaks 16.9 Zn–O (1.92 to 2.15 Å) and 6.8 Ni–O (1.92 Å) bonds per nm², for the two new faces together.", "The slab's two sides differ, so its energy and stress are their means, and any pair of numbers is in the order of the terminations.", "The slab's atoms weren't shaken in DFT, so any distortion that orders the orbitals at the face may have been missed. In our tests with a U on six faces whose ions have a choice of orbitals, shaking lowered two surface energies, by 12 and 23%.", "The slab is bare and stoichiometric. A learned potential (PET-OMat) chose its cut and starting positions, from which r²SCAN relaxed it, with its middle held. A reconstruction may have been missed, and no other thickness was tried.", "The remaining notes are on the crystal's structure and ground state.", "Without a U, r²SCAN can turn an insulating oxide or halide with moments into a metal.", "r²SCAN can give a metal moments that are too large, or that the real one lacks, and can choose the wrong order."], "caution": "Some of these results are doubtful; see the notes after them.", "values": {"mean_surface_energy_J_per_m2": 1.58, "work_function_eV": [6.45, 6.7], "mean_tensile_surface_stress_averaged_over_directions_N_per_m": 1.8, "outer_atoms_move_out_from_slab_middle_A": [{"O": {"least": -0.42, "greatest": -0.03}}, {"O": -0.06}]}, "structure": {"cell": {"a": 5.752, "b": 5.781, "c": 8.505}, "sites": [["Zn", "4c", 0.25, 0.25, 0.25], ["Zn", "4e", 0, 0.25, 0.6441], ["Ni", "4a", 0, 0, 0], ["O", "8h", 0, 0.0133, 0.2191], ["O", "8i", 0.2187, 0.25, 0.9981]], "relaxed_in": "r²SCAN", "starting_structure": "a guess, made by putting other elements into another crystal's structure, and relaxing or resizing it with learned potentials", "slab": {"atoms": 42, "thickness_A": 14.3, "surface_cell": {"a": 5.75, "b": 5.89, "gamma": 60.8}}}, "ground_state": {"method": "r²SCAN", "program": "dft", "energy_above_hull_meV_per_atom": 41, "magnetic_order": "ferromagnetic", "kind_of_order_is_decided_in_this_method": false}, "notes_on_the_results": {"notes": ["Relaxing forms new Zn–O bonds of 2.07 Å in place of severed ones.", "It moves O atoms by up to 1.3 Å, so the values are of a face that has rearranged, and may no longer end as it was cut.", "In r²SCAN+U (U = 2.4 eV on Ni) the crystal is a metal. Here it's relaxed and cut without the U, which our slabs keep only for closed shells, or for magnets with a clear gap. The slab's d or f electrons may still have settled in other orbitals than the crystal's, which isn't checked directly.", "Another cut of this face gives 1.77 J/m², as the mean of its two sides.", "Another cut of this face gives 1.67 J/m².", "The remaining notes are on the crystal's structure and ground state.", "The magnetic order is undecided, since the lowest states are too close to rank with confidence."]}, "run_times": {"this_property": ["The learned potential PET-OMat, first guess at the structure, which DFT may not use (14 atoms): 13 s on 4 vCPUs (AMD EPYC).", "The learned potential PET-OMat, screening and relaxations of candidate slabs, 3 runs (at most 96 atoms): from 3.8 min (1 face) to 6.6 min (12 faces) on 16 vCPUs (AMD EPYC), summing to 15 min.", "r²SCAN relaxation in a fixed cell, 7 runs (spin-polarised, cell with vacuum): from 2.3 min (42 atoms, 49 k-points, 6 steps) to 11 min (84 atoms, 28 k-points, 7 steps) on 16 vCPUs, summing to 41 min.", "r²SCAN single point, 13 runs (spin-polarised): from 43 s (14 atoms, 1,400 k-points) to 5.4 min (84 atoms, 60 k-points, cell with vacuum) on 16 vCPUs, summing to 36 min.", "Together these used 25 vCPU-hours.", "These runs were for 7 cuts of its faces together."]}}